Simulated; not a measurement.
{"formula": "AlNbO4", "space_group": "C2/m", "property": "point defect", "of": {"defect": "Nb on Al's site"}, "method": {"name": "r²SCAN supercell at one k-point, searched from several starting structures in PBEsol, relaxed in VASP, given its energies by single points in our DFT code, corrected for its size, and set against HSE06's band edges", "program": "VASP 6.6.1 for the supercells' structures, with our DFT code for their energies, our DFT code for the band edges and the permittivity, our DFT code for the search for higher spins, and pydefect 0.10.1 for the correction", "known_error": "This sort of defect wasn't checked systematically, but donors' levels deeper than 0.1 eV were 0.4 eV from measured ones on average, and anion vacancies' 0.6 eV; formation energies were 0.5 eV off for Schottky and Frenkel pairs, nearly all in halides, and a like calculation of neutral oxygen vacancies was 0.8 eV off. All those tests but the oxygen vacancies' had VASP's energies for the supercells, and not our DFT code's. For those energies the cells weren't relaxed again in our DFT code, which would usually change the energies only slightly. A capture's relaxation and emission peak are more sensitive to that."}, "notes": ["Charges from +2 to −2 were calculated, in a supercell of 96 atoms whose images lie 9.9 Å apart. There, at one mean-value k-point, away from Γ, VASP relaxed 18 defect structures with PBEsol, and then, with r²SCAN, the best at each charge that the defect held. A relaxation stops, often at its first step in the second functional, once it is predicted to gain under 4 meV more in the first or 8 meV in the second, and that gain is counted. One that runs out of steps may have up to 50 meV left. The size correction (after Kumagai and Oba) uses a static permittivity of 9.6 to 15.5 by axis.", "Where Nb has a partly filled d or f shell, its levels are less sure, since r²SCAN misplaces such a shell.", "The remaining notes are on the crystal's structure and ground state.", "In a wide-gap oxide of Ti, V, Nb, Ta, Mo or W, the gap in r²SCAN is typically 0 to 15% below the measured edge of absorption, by our tests."], "caution": "Some of these results are doubtful; see the notes after them.", "structure": {"cell": {"a": 12.135, "b": 3.766, "c": 6.482, "beta": 107.77}, "sites": [["Al", "4i", 0.2021, 0, 0.3235], ["Nb", "4i", 0.1047, 0, 0.7369], ["O", "4i", 0.0572, 0, 0.3624], ["O", "4i", 0.1409, 0, 0.0265], ["O", "4i", 0.2631, 0, 0.6418], ["O", "4i", 0.3575, 0, 0.2964]], "relaxed_in": "r²SCAN", "starting_structure": "a calculated one from the Materials Project"}, "values": {"host_band_gap_eV": 5.12, "stable_charges": [2, 1, 0, -1], "further_charges_may_be_stable": true, "transition_levels": [{"charges": "+2/+1", "above_valence_band_eV": 3.8, "below_conduction_band_eV": 1.32}, {"charges": "+1/0", "above_valence_band_eV": 4.33, "below_conduction_band_eV": 0.78}, {"charges": "0/-1", "above_valence_band_eV": 4.58, "below_conduction_band_eV": 0.54}], "formation_energy_with_fermi_level_at_valence_band_top_eV": {"+2": -6.85, "+1": -3.06, "0": 1.28, "-1": 5.86}, "formation_energy_with_fermi_level_in_mid_gap_eV": -1.74, "growth_for_these_energies": {"favours_the_defect": "most", "chemical_potentials_from_elements_at_0_K_eV": {"Nb": -0.79, "Al": -2.58}, "in_equilibrium_with": ["solid NbO₂ from the Materials Project"]}, "opposite_growth": {"chemical_potentials_from_elements_at_0_K_eV": {"Nb": -7.52, "Al": -6.62}, "in_equilibrium_with": ["O₂ gas at 1000 K and 1 bar", "solid Al₂O₃ from the Materials Project"], "adds_to_formation_energy_eV": 2.69}, "unpaired_electrons": {"+2": 0, "+1": 1, "0": 2, "-1": 1}, "capture_of_a_carrier": {"charge_before": 1, "captures": "hole", "zero_phonon_line_eV": 3.8, "relaxation_energy_eV": 0.6, "mean_phonon_energy_meV": 94, "huang_rhys_factor": 6.4, "classical_barrier_to_nonradiative_capture_eV": 4.25, "emission_peak_if_radiative_eV": 3.2, "emission_width_at_300_K_eV": 0.57}}, "ground_state": {"method": "r²SCAN", "program": "our DFT code", "energy_above_hull_meV_per_atom": 0, "magnetic_order": "none"}, "notes_on_the_results": {"notes": ["Aligned by the mean electrostatic potential, HSE06's valence-band top lies 0.76 eV below r²SCAN's, and its conduction-band bottom 0.36 eV above r²SCAN's, whose gap is 4.00 eV with the supercell's settings. Unless it is said below, a deep level stays put while those edges move, so its depth changes by that edge's shift.", "The formation energies and levels are from single points in our DFT code with r²SCAN, at the same k-point, on the structures that VASP relaxed: the perfect cell's and the defect's at charges of +2, +1, 0, −1 and −2. The elements' energies are our DFT code's too, as the chemical potentials are. The structures, the spins, the orbitals that decide which states count and the relaxation that follows a capture are VASP's. So are r²SCAN's own gap and band edges above, and the energy by which the perfect crystal traps a carrier, which therefore compares only roughly with the energies here.", "At a charge of +2, it has 6 O at 1.86 to 2.14 Å, where Al had 6 O at 1.84 to 1.97 Å. At a charge of +1, with one unpaired electron and 50% of the atoms' spin on one Nb, it has 6 O at 1.88 to 2.17 Å, where Al had 6 O at 1.84 to 1.97 Å. At a charge of 0, with two unpaired electrons and 75% of the atoms' spin on three Nb, it has 6 O at 1.85 to 2.17 Å, where Al had 6 O at 1.84 to 1.97 Å. At a charge of −1, with one unpaired electron and 65% of the atoms' spin on two Nb, it has 6 O at 1.85 to 2.16 Å, where Al had 6 O at 1.84 to 1.97 Å, and lies 0.3 Å off the site.", "Where a closed shell's last filled and first empty orbitals lay close in energy and were at least partly localised, our DFT code relaxed it in r²SCAN both without spin and as a triplet. For the charge of 0, where they lay 0.38 eV apart, the triplet was then relaxed in VASP too, and there it lies 0.15 eV lower than the closed shell, and so takes its place. For the charge of −2, where they lay 0.18 eV apart, the triplet puts an electron into the conduction band, and so isn't counted as a state of the defect; its total energy is 0.01 eV higher than the closed shell's. With the true, wider gap the defect might hold such a triplet, so the spin at −2 is unsure in r²SCAN. No state with opposed spins and no net moment was sought.", "For the charge of −2 the higher spin is passed over only for how its spread carriers are counted. With the true, wider gap the defect might hold them otherwise than in r²SCAN, and that spin might then be the lower. So the energy at a charge of −2 turns on that, and isn't settled.", "At a charge of +1 the defect can capture a hole from the valence-band top, which frees 3.80 eV. The atoms then move, by 0.8 amu^½ Å in mass-weighted distance, and give 0.60 eV to phonons, so the emission peaks at 3.20 eV. Of that relaxation, 0.32 eV is the correction for the cell's size, mostly for the ions' polarisation beyond it. The motion and its forces are only those within the cell. By the forces that set off that motion, the phonons' mean energy is 94 meV, and so the Huang–Rhys factor is 6.4. That makes the band 0.56 eV wide at half its height in the cold, and 0.57 eV at 300 K. The two states' parabolas cross 4.3 eV up, which is the classical barrier to capture without light. Any error in HSE06's gap passes into these energies. Stiff modes rule the phonons' mean energy, so the Huang–Rhys factor is a lower bound. The hole is taken from its band's edge, though by this method it first traps itself in this crystal, by 0.56 eV, which would lower the zero-phonon line by as much. In our tests in GaN, this method's emission peaks were 0.15 to 0.9 eV too low.", "This method gives each carrier all of its band edge's move from r²SCAN to HSE06, or none of it, though a carrier may really take a part. Carriers in a wide orbital are given all of it, which raises the calculated state by 0.7 eV at a charge of −2, and may be too much. So the energy at a charge of −2 turns on that, and isn't settled.", "These numbers aren't settled, and are only for information. With the Fermi level at the valence-band top, the formation energy came out at 11.63 eV at a charge of −2.", "O₂ is taken as no richer than at 1000 K and 1 bar, and all else is at 0 K. With the Fermi level less than 3.43 eV above the valence-band top its energy is below zero, so it would form until it had pushed the Fermi level back.", "Each charge's spin was chosen in PBEsol, unless a triplet was run as above, and at a k-point that splits degenerate levels, so a higher one may be the true one. Only the nearest neighbours are listed, so longer bonds may be left out. In such a compound of Nb, HSE06's gap may be too wide as well as too narrow, and the levels' depths err with it. The edges' error also passes into the formation energies of charged states, and of those with a shallow or localised carrier."]}, "run_times": {"this_property": ["Our DFT code, r²SCAN single point, 7 runs: from 6 s (12 atoms, 72 k-points) to 51 s (96 atoms, 1 k-point, spin-polarised, charged cell) on 4 vCPUs, summing to 3.9 min.", "Our DFT code, HSE06 single point with band energies (12 atoms, 36 k-points, bands at 6 k-points): 28 s on 16 vCPUs (AMD EPYC).", "Our DFT code, r²SCAN single point with band energies (12 atoms, 128 k-points, bands at 4 k-points): 8 s on 4 vCPUs (AMD EPYC).", "Our DFT code, r²SCAN DFPT Γ-point phonons, permittivity and Born charges with their ground state (12 atoms, 72 k-points, further k-points of its own for the field's response): 14 s on 16 vCPUs (AMD EPYC).", "pydefect, finite-size charge corrections, 19 runs: 2 to 4 s each on 4 vCPUs, summing to 46 s.", "Our DFT code, r²SCAN relaxation of a supercell's atoms, to compare its spins, 4 runs (96 atoms, 1 k-point): from 4.0 min (3 steps) to 16 min (spin-polarised, 6 steps) on 4 vCPUs (Intel Xeon), summing to 38 min.", "Its runs, timed or not, include those on the perfect crystal, and any on an element, but not those behind its hull of competing phases."]}}